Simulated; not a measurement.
{"formula": "K5SnAs3", "space_group": "P2_1/c", "property": "refractive index and optical absorption", "method": {"name": "r²SCAN+rVV10 by independent particles, moved to HSE06's gap, without excitons, local fields, phonons or spin–orbit coupling", "program": "dft", "known_error": "In our tests on 54 crystals with direct gaps over 1.2 eV, it missed the refractive index measured below the gap by 3% on average, while Abbe numbers were about a quarter too high, and absorption near the edge was often only half the measured."}, "notes": ["The onsets share the error of HSE06's gap. In our tests on 150 semiconductors to which it gave 1 to 4 eV, HSE06 missed the measured gap by 0.3 eV on average, and was up to about 1 eV too narrow in ionic ones."], "caution": "The crystal's structure or ground state is in some doubt; see the notes after the results.", "structure": {"cell": {"a": 9.202, "b": 8.192, "c": 17.691, "beta": 121.12}, "sites": [["K", "4e", 0.0021, 0.1779, 0.4211], ["K", "4e", 0.0646, 0.5065, 0.7598], ["K", "4e", 0.2843, 0.0024, 0.0914], ["K", "4e", 0.3192, 0.1675, 0.741], ["K", "4e", 0.4112, 0.5156, 0.076], ["Sn", "4e", 0.3377, 0.6403, 0.4135], ["As", "4e", 0.0769, 0.744, 0.92], ["As", "4e", 0.3484, 0.7288, 0.2735], ["As", "4e", 0.3582, 0.1891, 0.9359]], "relaxed_in": "r²SCAN+rVV10", "starting_structure": "a measured one from the Crystallography Open Database"}, "values": {"refractive_index_at_long_wavelengths": 2.61, "electronic_permittivity": 6.79, "refractive_index_at_589_nm": 3.17, "refractive_index_at_589_nm_by_polarisation": {"along b": 2.79, "nearly perpendicular to the ab plane": 3.28, "at 3° from a": 3.39}, "birefringence_at_long_wavelengths": 0.09, "birefringence_at_589_nm": 0.597, "abbe_number": null, "onset_of_direct_absorption_at_1_per_μm_eV": 1.42, "onset_above_band_gap_eV": 0.12, "onset_of_direct_absorption_at_10_per_μm_eV": 2.04, "direct_absorption_at_589_nm_per_μm": 14, "efficiency_of_an_ideal_solar_cell_0.5_μm_thick_by_direct_absorption_percent": 29.9}, "ground_state": {"method": "r²SCAN+rVV10", "program": "dft", "energy_above_hull_meV_per_atom": 0, "magnetic_order": "none"}, "notes_on_the_results": {"notes": ["Every transition is moved up by 0.29 eV, which makes the least direct gap 1.30 eV, as in HSE06. That is also its band gap.", "The transition across r²SCAN+rVV10's least direct gap, at Γ, is allowed: its Kane energy 2|p|²/m is 1.64 eV, as a mean over polarisations. Another strong transition lies only 0.15 eV higher, and isn't counted.", "Some polarisation reaches 1 per μm at 1.32 eV, and at 1.65 eV all of them do, a spread of 0.33 eV. The first polarisation lies along b and the last at 11° from a, 90° apart.", "Up to 8 eV, the mean ε₂, smoothed by 0.1 eV, has peaks of 11 at 3.9 eV and 10 at 4.6 eV.", "Light of 589 nm lies above the direct gap, so the index there is the real part of a complex one, which we haven't tested and which can change fast with the wavelength. The mean index doesn't rise from 656 nm to 486, where it is 3.12 and 2.80, so it has no Abbe number.", "Sunlight (AM1.5G) offers 35.9 mA/cm² above the band gap of 1.30 eV, of which a film 500 nm thick on a mirror, with no reflection at its front, absorbs 32.5. With only the radiative loss of a perfect absorber with that gap, a film's efficiency would be 29.9%.", "The remaining notes are on the crystal's structure and ground state.", "At its size, the gap in r²SCAN+rVV10 is typically 20 to 40% too narrow, by our tests, and can be under half the real one."]}, "run_times": {"this_property": ["HSE06 single point with band energies (36 atoms, 4 k-points, bands at 7 k-points): 46 s on 32 vCPUs (Intel Xeon).", "r²SCAN+rVV10 single point with independent-particle optics (36 atoms, 18 k-points, 405 bands, k·p interpolation between the k-points): 80 s on 16 vCPUs (AMD EPYC).", "r²SCAN+rVV10 single point with independent-particle optics (36 atoms, 18 k-points, 1 k-point for the optics, 58 empty bands): 55 s on 16 vCPUs (AMD EPYC).", "Together these used 61 vCPU-minutes."]}}